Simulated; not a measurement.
{"kind": "the pinning of a ferroelectric domain wall by a point defect", "material": "ZnO", "phase": "wurtzite (P6₃mc), whose non-polar parent has flat hexagonal layers. That phase is assumed, and needn't be the stable one, nor switch in practice", "condition": "on its own relaxed lattice", "wall": "180° wall on (21-30), an IDB* with a kink every 2½ cells, whose step moves those kinks", "defect": "Co in place of Zn, neutral", "site": "at (0.333, 0.667, 0) of the non-polar parent's cell", "method": "Plane-wave PAW DFT at 0 K, with no applied field and no zero-point energy, in our DFT code, whose builds are named with the runs below. The main method is r²SCAN+rVV10, on whose forces the structures were relaxed. The periodic cell has 216 sites and two walls, and is 29 Å long. Its vectors are held at the clean cell's, midway through a step. The defect repeats every 8.5 Å along the wall, one to 89 Å², and every energy is for that area. One wall was put at 8 places, 1.1 Å apart. At each, the defect began on its own site, wherever the switching had carried that, and its diffusion wasn't searched. Deep in a domain the defect lies 8.8 Å or more from either wall. Each time DFT relaxed it, the learned potential PET-MAD then relaxed 11 shaken copies, and DFT tried the lowest other forms that it found, and those from the wall's other places, if any. A wall's stated distance leaves out any slide or lean of under a fifth of a step. At its lowest place, the host's moves and any empty site count from a clean cell whose wall lies only about there, which can shift them by 0.1 Å or more. A climbing elastic band joins each place to the next. It began on the clean wall's path, and on another too where PET-MAD found a lower one from other orders of the moving rows. The values in r²SCAN, PBEsol, LDA and HSE06 are single points on the main method's structures, stretched to each one's own lattice, which tend to agree better than separate relaxations would. Our DFT code's energies are on a shifted 2×2×1 k-mesh, at a cutoff of 540 eV (510 in HSE06). Its search for lower electronic states was on for each of those points, and the defect's were spin-polarised.", "numerical_checks": "For 55 cases in AlN, GaN and ZnO, a cell of 1.5 or 2 times the area, with longer columns, changed 54 bindings by 0.012 eV on average (7% of their mean size, and 0.15 eV at most, though some under 0.04 eV rose by half or more), and one by 0.22 eV, or 46% (GaN's N vacancy with a charge of +3, which took another form in the wider cell). But the barrier through the defect, less the clean wall's, fell in 46 of the 47 that have one, on average by about 100% of its mean size, and in nine enough to change its sign. For three defects in PbTiO₃, at 2.25 times the area, those two changes were 27% and 87%. For six at HfO₂'s Pbca wall, at twice the area, they were 7% and 104%, and for a charged vacancy the second changed sign. At another of HfO₂'s (010) walls three bindings fell by 8 to 38%, most for a charged vacancy that had held the wall partway through a step. So barriers, and such bindings, hold only for the cell that is named. Other walls of fluorites, and the niobates, hadn't been compared so. In 16 cases VASP's bindings on the same structures differed by 4% on average. Three times as many shaken copies changed none of 15 defects in AlN, HfO₂ and PbTiO₃ by over 1 meV, but shakes can miss a lower form altogether. Only fluorites can have had such starts, and the method says if they did. ", "series": ["The 180° wall on (21-30), an IDB* with a kink every 2½ cells, whose step moves those kinks, in ZnO, on its own relaxed lattice, with a defect at (0.333, 0.667, 0) of the non-polar parent's cell, in a supercell of 216 sites, changing the defect"], "lab_check": "No measured barrier or binding energy was found, nor any directly measured wall energy, so those are unchecked. The main method met five of six marks on walls' structure and gap, which were set beforehand. At GaN's (10-10) wall one domain's Ga layers lie 7.5 pm along c from the other's N layers, against a measured 8 ± 1 (7% less), and the wall expands by 4.7 pm, against 0 ± 4, which is the miss (1.7% of the planes' spacing; Labat et al., doi:10.1021/acsnano.5b03857). That plane is lower than (11-20), as is seen. The gap there is unchanged within 0.4%, where luminescence suggests a fall of 0.55% (arXiv:1607.04036). That met its mark only barely, so small changes of a gap shouldn't be trusted. In GaN with 31% Sc, the steps between facing columns are 2% larger for the metals, and 15% smaller for N, than those imaged in a film that its authors modelled at that share (arXiv:2312.08645).", "doubts": ["Some of these results are doubtful; see the notes after them."], "frame": "The wall lies in the xy plane, with the domain A above it and B below, and a step moves it upwards, so that B grows. From the non-polar parent, A's cations are shifted against its anions towards +x, and B's towards −x, and at a 90° wall both towards +z as well. A row is a line of atoms along x.", "meanings": "The binding energy is how far the lowest of the wall's places lies below the defect deep in the domain that it prefers. It's about zero or negative for a defect that repels the wall. The highest climb is the largest rise from any place to a later one as the wall passes, where steps beyond those calculated are taken to have the clean barrier.", "binding_energy_eV": {"r²SCAN+rVV10": 0.01, "r²SCAN": 0.009, "PBEsol": 0.023, "LDA": 0.036, "HSE06": 0.0}, "energy_deep_in_B_less_that_deep_in_A_eV": {"r²SCAN+rVV10": 0.0, "r²SCAN": 0.0, "PBEsol": 0.0, "LDA": 0.0, "HSE06": -0.001}, "clean_wall's_barrier_eV": {"r²SCAN+rVV10": 0.491, "r²SCAN": 0.486, "PBEsol": 0.482, "LDA": 0.524, "HSE06": 0.486}, "barrier_of_the_step_through_the_defect_upwards_and_downwards_eV": {"r²SCAN+rVV10": [0.542, 0.541], "r²SCAN": [0.54, 0.539], "PBEsol": [0.532, 0.53], "LDA": [0.552, 0.55], "HSE06": [0.578, 0.577]}, "highest_climb_to_pass_the_defect_upwards_and_downwards_eV": {"r²SCAN+rVV10": [0.545, 0.541], "r²SCAN": [0.543, 0.539], "PBEsol": [0.532, 0.53], "LDA": [0.561, 0.562], "HSE06": [0.581, 0.581]}, "agreement": "The methods include one that is about zero for the defect's binding energy to the wall, and span 100% of the largest value. The methods agree on the sign of the barrier of the step through the defect, as the mean of its two directions, less the clean wall's, and span 71% of the largest value. The methods agree on the sign of the highest climb to pass the defect, in the harder direction, less the clean wall's barrier, and span 60% of the largest value.", "as_the_wall_passes": {"states": ["defect deep in A", "wall 3.5 Å below the defect", "top of band 1", "wall 2.5 Å below the defect", "top of band 2", "wall 1.4 Å below the defect", "top of band 3", "wall 0.3 Å below the defect", "top of band 4", "wall 0.7 Å above the defect", "top of band 5", "wall 1.8 Å above the defect", "top of band 6", "wall 2.8 Å above the defect", "top of band 7", "wall 3.9 Å above the defect", "defect deep in B"], "energies_eV": {"r²SCAN+rVV10": [0.0, 0.0, 0.493, 0.002, 0.489, -0.01, 0.483, -0.007, 0.535, -0.007, 0.497, 0.005, 0.496, 0.002, 0.493, 0.0, 0.0], "r²SCAN": [0.0, 0.0, 0.487, 0.002, 0.485, -0.009, 0.479, -0.006, 0.534, -0.006, 0.491, 0.005, 0.491, 0.002, 0.488, 0.0, 0.0], "PBEsol": [0.0, 0.001, 0.483, 0.001, 0.466, -0.022, 0.463, -0.023, 0.51, -0.021, 0.482, 0.001, 0.481, 0.0, 0.481, 0.0, 0.0], "LDA": [0.0, 0.001, 0.526, 0.001, 0.499, -0.035, 0.493, -0.036, 0.516, -0.034, 0.524, 0.001, 0.522, 0.0, 0.523, 0.0, 0.0], "HSE06": [0.0, 0.0, 0.486, 0.001, 0.489, 0.0, 0.487, 0.003, 0.58, 0.003, 0.489, 0.003, 0.489, 0.001, 0.486, -0.001, -0.001]}}, "in_r²SCAN+rVV10": {"clean_wall_energy_mJ_per_m2": 209, "single_domain": {"lattice_Å": {"a": 3.226, "c": 5.195}, "change_of_polarisation_as_the_wall_passes_by_Berry_phases_µC_per_cm2": 170.3}, "deep_in_A": {"Co in place of Zn": {"distances_to_the_nearest_counter_ions_Å": [1.97, 1.97, 1.97, 1.98, 3.22], "Bader_charge": 1.28, "moment_µB": 2.6}, "furthest_move_of_a_host_atom": "O, by 0.01 Å"}, "deep_in_B": {"Co in place of Zn": {"distances_to_the_nearest_counter_ions_Å": [1.97, 1.97, 1.97, 1.98, 3.21], "Bader_charge": 1.28, "moment_µB": 2.6}, "furthest_move_of_a_host_atom": "O, by 0.01 Å"}, "at_the_lowest_of_the_wall's_places": {"Co in place of Zn": {"distances_to_the_nearest_counter_ions_Å": [1.95, 1.95, 1.97, 2.02, 3.18], "Bader_charge": 1.28, "moment_µB": 2.6}, "furthest_move_of_a_host_atom": "O, by 0.01 Å"}}, "from_the_last_filled_level_to_the_first_empty_one_on_the_k-mesh_deep_in_A_deep_in_B_and_at_the_lowest_place_eV": {"r²SCAN+rVV10": [0.89, 0.89, 0.9], "HSE06": [2.76, 2.77, 2.76], "with_the_walls_and_no_defect": {"r²SCAN+rVV10": 2.1, "HSE06": 3.34}}, "structure_in_r²SCAN+rVV10": {"about": "The atoms within 3.9 Å of the defect at the lowest of the wall's places, in Å from it.", "atoms": ["Co 0.000 0.000 0.000", "O -0.608 -1.227 1.389", "O -0.610 1.825 0.324", "O -0.040 -0.613 -1.871", "O 2.018 -0.011 -0.025", "Zn 1.984 -0.630 -1.886", "Zn -2.577 -1.228 1.374", "Zn -2.581 1.814 0.306", "O -3.185 -0.007 -0.014", "Zn 2.612 1.813 0.306", "Zn 2.615 -1.229 1.373", "Zn 0.027 2.436 2.082", "Zn 0.026 -0.616 3.145", "Zn 0.019 -3.050 1.022", "Zn -0.020 3.049 -1.074", "Zn -0.620 -2.419 -2.234", "Zn -0.656 0.606 -3.261", "O -0.601 1.214 3.486", "O 1.997 2.430 2.074", "O 1.997 -0.620 3.138", "Zn -3.219 -0.626 -1.876", "O 1.991 -3.056 1.025", "O -0.586 -3.674 -0.723", "O 2.008 3.033 -1.088", "O -0.058 2.430 -2.937"]}, "notes_on_the_results": {"doubts": ["In PBEsol the filled and empty levels of one structure lie only 0.09 eV apart, so its charges may not be where they are named.", "In LDA the filled and empty levels of one structure lie only 0.07 eV apart, so its charges may not be where they are named."]}, "run_times": ["r²SCAN+rVV10 relaxation of the unit cell in our DFT code, with starts or steps proposed by the learned potential PET-MAD, and its Berry phases (4 atoms): 22 s on 8 vCPUs (AMD EPYC).", "r²SCAN+rVV10 relaxations and elastic bands of a clean wall in our DFT code, with starts or steps proposed by the learned potential PET-MAD (108 atoms): 1,025 s on 8 vCPUs (AMD EPYC).", "r²SCAN+rVV10 single points in our DFT code, with a search for lower electronic states (108 atoms): 145 s on 8 vCPUs (AMD EPYC).", "r²SCAN+rVV10 relaxations and elastic bands of the clean wall in the defect's cell, in our DFT code, with starts or steps proposed by the learned potential PET-MAD (216 atoms): 3,218 s on 32 vCPUs (AMD EPYC).", "r²SCAN+rVV10 relaxations of the defect with the wall at one place, in our DFT code, with starts or steps proposed by the learned potential PET-MAD, 10 runs (216 atoms): 138 to 470 s each on 32 vCPUs (AMD EPYC, Intel Xeon).", "r²SCAN+rVV10 relaxations in our DFT code, where the defect's forms at the wall's places differed, from each other's: 8 s on 32 vCPUs (Intel Xeon).", "r²SCAN+rVV10 elastic bands of one step of the wall, in our DFT code, with starts or steps proposed by the learned potential PET-MAD, 7 runs (216 atoms): 1,466 to 3,331 s each on 32 vCPUs (AMD EPYC, Intel Xeon).", "r²SCAN+rVV10 single points in our DFT code, with a search for lower electronic states, 2 runs (216 atoms): 455 to 7,922 s each on 32 vCPUs (AMD EPYC 9755, Intel Xeon).", "r²SCAN relaxation of the unit cell in our DFT code, with starts or steps proposed by the learned potential PET-MAD, and its Berry phases (4 atoms): 23 s on 8 vCPUs (AMD EPYC).", "r²SCAN single points in our DFT code, with a search for lower electronic states, 2 runs (216 atoms): 429 to 4,824 s each on 32 vCPUs (AMD EPYC, AMD EPYC 9755).", "PBEsol relaxation of the unit cell in our DFT code, with starts or steps proposed by the learned potential PET-MAD, and its Berry phases (4 atoms): 19 s on 8 vCPUs (AMD EPYC).", "PBEsol single points in our DFT code, with a search for lower electronic states, 2 runs (216 atoms): 358 to 3,487 s each on 32 vCPUs (AMD EPYC 9755, Intel Xeon).", "LDA relaxation of the unit cell in our DFT code, with starts or steps proposed by the learned potential PET-MAD, and its Berry phases (4 atoms): 22 s on 8 vCPUs (AMD EPYC).", "LDA single points in our DFT code, with a search for lower electronic states, 2 runs (216 atoms): 411 to 2,717 s each on 32 vCPUs (AMD EPYC, AMD EPYC 9755).", "HSE06 relaxation of the unit cell in our DFT code, with starts or steps proposed by the learned potential PET-MAD (4 atoms): 25 s on 8 vCPUs (AMD EPYC).", "HSE06 single points in our DFT code, with a search for lower electronic states (216 atoms): 6,007 s on 60 vCPUs (AMD EPYC).", "HSE06 single points in our DFT code, with a search for lower electronic states (216 atoms): 1,489 s on one H100."]}